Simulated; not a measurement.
{"material": "PtSn on ZnO(10-10)", "family": "contacts to zinc oxide and gallium oxide", "design": {"semiconductor": "ZnO", "face": "(10-10)", "contact": "PtSn"}, "name": "PtSn on ZnO(10-10)", "semiconductor": "ZnO", "semiconductor_face": "(10-10)", "contact": "PtSn", "contact_structure": "relaxed from COD 1539840", "contact_space_group": "P6_3/mmc", "spin": "none, so any magnetic order is left out", "terminating_element": null, "segregated_element": null, "method": "Periodic cells of alternating semiconductor and contact, each with two interfaces and its own orientation of the contact, which takes the strain. The learned potential PET-MAD chose each cell's endings and arrangement. Our DFT code then relaxed all but the semiconductor's middle in r²SCAN (PAW, 480 eV). A barrier joins r²SCAN's Fermi level to the bulk's HSE06 band edges through the electrostatic potential in that middle, with spin–orbit coupling in the valence edge. It and the interface energy are means of the cell's two interfaces. The interface energy is against the bulk semiconductor and the strained contact, whose strain energy is the learned potential's, at the chemical potentials given, which are in the middle of any range that is left free, and against the pure element for any added atoms. That with no reservoir has each cell at the potentials that favour it least, of those that the two crystals allow. A relaxation has settled once its forces are under 0.12 eV/Å and the next step promises under 0.03 eV, or once they are under 0.35 eV/Å and two steps have gained under 0.03 eV.", "check_against_measurements": {"summary": "This method failed its comparison with measurements on such contacts. Against published electron barriers of 28 contacts on ZnO and β-Ga₂O₃, it was 0.57 eV off (root mean square), and 0.28 eV too low on average. The difference between two contacts was 0.75 eV off, which is worse than the 0.25 eV of predicting none, as it makes barriers vary with the metal far more than measured ones do. Compounds and interface energies are unchecked. That comparison came before the search was made to favour stoichiometric faces, and a rerun of most of its cases was still worse than predicting none. The calculated gaps of ZnO and β-Ga₂O₃ are only 2.50 and 4.19 eV, against a measured 3.35 (as quoted in Allen's thesis, University of Canterbury, 2008) and 4.88 (as quoted by Mock et al., Physical Review B 96, 245205, 2017), so hole barriers are probably too low. So these values are this method's, and aren't known to be a real contact's.", "properties": {}}, "notes": ["every interface is clean and at 0 K; the search lets the outer 3 to 4 Å of each crystal mix, which for a reactive metal can take up most or all of the contact, as that may be only 11 Å thick", "the search is short and can miss the lowest arrangement, and the barriers have no image lowering or band bending", "the k-mesh is shifted to leave out the zone's centre, so states at a band's very edge aren't sampled; a negative barrier means that the Fermi level lies in the band, and its size is rough", "VASP supplied the band edges' small steps from the k-mesh to the true extrema, and the spin–orbit shift", "in choosing the cells, any more or less O than a stoichiometric face has was priced at whichever end of the semiconductor's range of chemical potentials favours it least"], "caution": "Some of these results are doubtful; see the notes after them.", "electron_barrier_eV": 0.22, "hole_barrier_eV": 2.28, "hse06_band_gap_eV": 2.5, "interface_energy_J_per_m2": 1.18, "interface_energy_with_no_reservoir_J_per_m2": 1.22, "values_are": "means over the cells", "cells_without_a_result": 0, "barrier_standard_error_eV": 0.19, "barrier_standard_error_is": "from the 0.27 eV by which such a contact's cells usually scatter", "chemical_potentials_against_the_elements_eV": {"Zn": -1.64, "O": -1.64, "Pt": -0.67, "Sn": -0.67}, "cells": [{"contact_face": "(10-10)", "contact_strains_percent": [4.4, -4.6], "area_angstrom2": 67.7, "formula": "O64Pt24Sn24Zn64", "electron_barrier_eV": 0.34, "hole_barrier_eV": 2.16, "interface_energy_J_per_m2": 1.08, "k_mesh": [6, 2, 1], "largest_force_eV_per_angstrom": 0.087, "relaxation_settled": true, "thickest_mixed_layer_angstrom": 0.0, "contact_atoms": 48, "contact_atoms_over_3.6_angstrom_from_the_semiconductors": 30, "structure_from_the_learned_potential": {"lattice_angstrom": [[0.0, 5.226, 0.0], [-12.955, 0.0, 0.0], [-2.702, 0.07, 36.588]], "species": ["Sn", "Sn", "Sn", "Pt", "Pt", "Pt", "Pt", "Pt", "Pt", "Sn", "Sn", "Sn", "Zn", "Zn", "Zn", "Zn", "O", "O", "O", "O", "O", "O", "O", "O", "Zn", "Zn", "Zn", "Zn", "Zn", "Zn", "O", "O", "Zn", "Zn", "O", "O", "O", "O", "O", "O", "Zn", "Zn", "Zn", "Zn", "Zn", "O", "Zn", "O", "Zn", "O", "Zn", "O", "Zn", "O", "Zn", "O", "Zn", "O", "Zn", "O", "Zn", "O", "Zn", "O", "Zn", "O", "Zn", "O", "Zn", "O", "Zn", "O", "Zn", "O", "Zn", "O", "Zn", "O", "Zn", "O", "Zn", "O", "Zn", "O", "Zn", "O", "Zn", "O", "Zn", "O", "Zn", "O", "Zn", "O", "Zn", "O", "Zn", "O", "Zn", "O", "Zn", "O", "Zn", "O", "Zn", "O", "Zn", "O", "Zn", "Zn", "Zn", "Zn", "O", "O", "O", "O", "O", "Zn", "O", "O", "O", "Zn", "Zn", "Zn", "Zn", "Zn", "Zn", "O", "Zn", "O", "O", "O", "O", "O", "O", "O", "Zn", "Zn", "Zn", "Zn", "Sn", "Sn", "Sn", "Pt", "Pt", "Pt", "Pt", "Pt", "Pt", "Sn", "Sn", "Sn", "Sn", "Sn", "Sn", "Pt", "Pt", "Pt", "Pt", "Pt", "Pt", "Sn", "Sn", "Sn", "Sn", "Sn", "Sn", "Pt", "Pt", "Pt", "Pt", "Pt", "Pt", "Sn", "Sn", "Sn"], "cartesian_positions_angstrom": [[-1.62, 5.0, -14.158], [-10.22, 4.985, -14.083], [-5.977, 4.988, -14.087], [-12.449, 3.647, -13.158], [-3.75, 3.65, -13.158], [-8.097, 3.702, -12.955], [-8.101, 1.074, -12.831], [-3.826, 0.976, -12.82], [-12.376, 0.974, -12.816], [-1.622, 2.375, -12.145], [-5.867, 2.442, -12.016], [-10.333, 2.441, -12.017], [-11.399, 5.214, -10.472], [-4.802, 5.211, -10.472], [-8.1, 5.17, -10.429], [-1.622, 5.189, -10.255], [-5.021, 3.23, -10.203], [-11.177, 3.231, -10.205], [-1.622, 3.212, -10.2], [-8.098, 3.285, -10.006], [-6.432, 0.598, -9.432], [-9.767, 0.6, -9.432], [-3.243, 0.592, -9.375], [-12.956, 0.593, -9.373], [-12.851, 2.572, -9.341], [-3.347, 2.571, -9.34], [-6.574, 2.546, -9.125], [-9.622, 2.548, -9.126], [-6.474, 5.214, -7.527], [-9.723, 5.215, -7.527], [-12.951, 3.223, -7.504], [-3.245, 3.222, -7.503], [-3.25, 5.203, -7.468], [-12.947, 5.204, -7.467], [-9.732, 3.251, -7.336], [-6.463, 3.251, -7.336], [-8.098, 0.629, -6.589], [-11.337, 0.622, -6.561], [-4.86, 0.621, -6.562], [-1.621, 0.613, -6.567], [-1.62, 2.6, -6.555], [-11.37, 2.598, -6.488], [-4.825, 2.597, -6.488], [-8.098, 2.604, -6.454], [-4.863, 0.01, -4.668], [-4.849, 3.258, -4.654], [-1.62, 0.004, -4.667], [-1.619, 3.245, -4.699], [-11.332, 0.01, -4.668], [-11.344, 3.258, -4.654], [-8.097, 0.021, -4.686], [-8.097, 3.27, -4.629], [-6.478, 2.62, -3.74], [-6.478, 0.64, -3.74], [-3.239, 2.62, -3.74], [-3.239, 0.64, -3.74], [0.0, 2.62, -3.74], [0.0, 0.64, -3.74], [-9.716, 2.62, -3.74], [-9.716, 0.64, -3.74], [-3.239, 0.008, -1.87], [-3.239, 3.253, -1.87], [0.0, 0.008, -1.87], [0.0, 3.253, -1.87], [-9.716, 0.008, -1.87], [-9.716, 3.253, -1.87], [-6.478, 0.008, -1.87], [-6.478, 3.253, -1.87], [-4.858, 2.62, -0.935], [-4.858, 0.64, -0.935], [-1.619, 2.62, -0.935], [-1.619, 0.64, -0.935], [-11.336, 2.62, -0.935], [-11.336, 0.64, -0.935], [-8.097, 2.62, -0.935], [-8.097, 0.64, -0.935], [-1.619, 0.008, 0.935], [-1.619, 3.253, 0.935], [-11.336, 0.008, 0.935], [-11.336, 3.253, 0.935], [-8.097, 0.008, 0.935], [-8.097, 3.253, 0.935], [-4.858, 0.008, 0.935], [-4.858, 3.253, 0.935], [-3.239, 2.62, 1.87], [-3.239, 0.64, 1.87], [0.0, 2.62, 1.87], [0.0, 0.64, 1.87], [-9.716, 2.62, 1.87], [-9.716, 0.64, 1.87], [-6.478, 2.62, 1.87], [-6.478, 0.64, 1.87], [0.0, 0.008, 3.74], [0.0, 3.253, 3.74], [-9.716, 0.008, 3.74], [-9.716, 3.253, 3.74], [-6.478, 0.008, 3.74], [-6.478, 3.253, 3.74], [-3.239, 0.008, 3.74], [-3.239, 3.253, 3.74], [-1.623, 2.621, 4.67], [-1.618, 0.638, 4.688], [-11.332, 2.621, 4.67], [-11.337, 0.637, 4.688], [-8.097, 2.632, 4.678], [-8.105, 0.657, 4.628], [-4.858, 2.632, 4.678], [-4.85, 0.657, 4.628], [-4.806, 5.207, 6.443], [-8.148, 5.207, 6.444], [-11.34, 5.223, 6.543], [-1.613, 5.223, 6.543], [-11.316, 3.239, 6.562], [-1.634, 3.239, 6.562], [-8.107, 3.236, 6.581], [-4.846, 3.236, 6.58], [-6.477, 0.649, 7.239], [-12.952, 2.611, 7.443], [-3.251, 0.62, 7.464], [-9.702, 0.619, 7.467], [-12.954, 0.631, 7.496], [-6.476, 2.596, 7.509], [-3.231, 2.602, 7.531], [-9.72, 2.602, 7.534], [-6.473, 5.093, 8.957], [-3.401, 5.176, 9.288], [-9.548, 5.174, 9.29], [-12.951, 3.254, 9.317], [-12.951, 5.233, 9.349], [-6.474, 3.188, 9.425], [-3.218, 3.204, 9.441], [-9.73, 3.202, 9.444], [-7.882, 0.601, 10.134], [-5.066, 0.6, 10.132], [-1.726, 0.657, 10.178], [-11.224, 0.658, 10.179], [-1.532, 2.649, 10.393], [-11.418, 2.65, 10.401], [-4.824, 2.561, 10.483], [-8.125, 2.562, 10.487], [-6.481, 5.207, 11.818], [-2.13, 5.072, 12.091], [-10.817, 5.077, 12.093], [-12.948, 3.59, 12.662], [-8.549, 3.747, 12.824], [-4.405, 3.75, 12.824], [-4.289, 1.166, 13.039], [-8.664, 1.166, 13.054], [0.002, 1.054, 13.139], [-6.474, 2.458, 14.068], [-2.162, 2.454, 14.088], [-10.79, 2.459, 14.103], [-12.946, 4.947, 15.417], [-4.317, 5.004, 15.364], [-8.637, 4.996, 15.372], [-2.162, 3.697, 16.501], [-6.48, 3.709, 16.488], [-10.786, 3.695, 16.528], [-2.149, 1.086, 16.494], [-6.482, 1.098, 16.471], [-10.793, 1.084, 16.501], [-12.952, 2.379, 17.669], [-4.32, 2.397, 17.618], [-8.629, 2.388, 17.661], [-2.141, 4.992, 18.914], [-6.494, 5.004, 18.902], [-10.794, 5.0, 18.935], [-4.325, 3.69, 20.051], [-8.626, 3.705, 20.087], [-12.96, 3.701, 20.089], [-4.316, 1.076, 20.001], [-8.664, 1.091, 20.08], [-12.928, 1.086, 20.091], [-2.167, 2.336, 21.157], [-6.47, 2.334, 21.158], [-10.793, 2.424, 21.248]]}, "structure_relaxed_in_r2scan": {"lattice_angstrom": [[0.0, 5.226, 0.0], [-12.955, 0.0, 0.0], [-2.696, 0.064, 36.603]], "species": ["Sn", "Sn", "Sn", "Pt", "Pt", "Pt", "Pt", "Pt", "Pt", "Sn", "Sn", "Sn", "Zn", "Zn", "Zn", "Zn", "O", "O", "O", "O", "O", "O", "O", "O", "Zn", "Zn", "Zn", "Zn", "Zn", "Zn", "O", "O", "Zn", "Zn", "O", "O", "O", "O", "O", "O", "Zn", "Zn", "Zn", "Zn", "Zn", "O", "Zn", "O", "Zn", "O", "Zn", "O", "Zn", "O", "Zn", "O", "Zn", "O", "Zn", "O", "Zn", "O", "Zn", "O", "Zn", "O", "Zn", "O", "Zn", "O", "Zn", "O", "Zn", "O", "Zn", "O", "Zn", "O", "Zn", "O", "Zn", "O", "Zn", "O", "Zn", "O", "Zn", "O", "Zn", "O", "Zn", "O", "Zn", "O", "Zn", "O", "Zn", "O", "Zn", "O", "Zn", "O", "Zn", "O", "Zn", "O", "Zn", "O", "Zn", "Zn", "Zn", "Zn", "O", "O", "O", "O", "O", "Zn", "O", "O", "O", "Zn", "Zn", "Zn", "Zn", "Zn", "Zn", "O", "Zn", "O", "O", "O", "O", "O", "O", "O", "Zn", "Zn", "Zn", "Zn", "Sn", "Sn", "Sn", "Pt", "Pt", "Pt", "Pt", "Pt", "Pt", "Sn", "Sn", "Sn", "Sn", "Sn", "Sn", "Pt", "Pt", "Pt", "Pt", "Pt", "Pt", "Sn", "Sn", "Sn", "Sn", "Sn", "Sn", "Pt", "Pt", "Pt", "Pt", "Pt", "Pt", "Sn", "Sn", "Sn"], "cartesian_positions_angstrom": [[-1.62, 5.01, -14.148], [-10.219, 4.992, -14.071], [-5.982, 5.002, -14.073], [-12.449, 3.646, -13.194], [-3.752, 3.654, -13.191], [-8.098, 3.716, -12.956], [-8.098, 1.096, -12.835], [-3.822, 0.986, -12.834], [-12.379, 0.979, -12.833], [-1.623, 2.385, -12.141], [-5.854, 2.451, -12.01], [-10.344, 2.445, -12.012], [-11.409, 5.232, -10.484], [-4.788, 5.232, -10.485], [-8.098, 5.185, -10.445], [-1.621, 5.222, -10.28], [-5.014, 3.253, -10.195], [-11.183, 3.253, -10.198], [-1.62, 3.243, -10.204], [-8.098, 3.326, -9.947], [-6.422, 0.612, -9.431], [-9.775, 0.612, -9.431], [-3.237, 0.61, -9.361], [-12.96, 0.61, -9.361], [-12.855, 2.587, -9.354], [-3.341, 2.587, -9.353], [-6.567, 2.559, -9.13], [-9.629, 2.56, -9.132], [-6.473, 5.212, -7.55], [-9.722, 5.213, -7.55], [-12.951, 3.226, -7.497], [-3.244, 3.226, -7.496], [-3.25, 5.208, -7.482], [-12.946, 5.209, -7.482], [-9.736, 3.253, -7.322], [-6.459, 3.254, -7.321], [-8.098, 0.626, -6.586], [-11.335, 0.619, -6.553], [-4.861, 0.619, -6.553], [-1.62, 0.615, -6.556], [-1.62, 2.598, -6.564], [-11.372, 2.594, -6.495], [-4.822, 2.594, -6.494], [-8.098, 2.604, -6.467], [-4.863, 0.007, -4.679], [-4.849, 3.256, -4.645], [-1.62, 0.002, -4.677], [-1.619, 3.243, -4.692], [-11.331, 0.007, -4.679], [-11.345, 3.256, -4.645], [-8.097, 0.018, -4.701], [-8.097, 3.268, -4.623], [-6.478, 2.62, -3.74], [-6.478, 0.64, -3.74], [-3.239, 2.62, -3.74], [-3.239, 0.64, -3.74], [0.0, 2.62, -3.74], [0.0, 0.64, -3.74], [-9.716, 2.62, -3.74], [-9.716, 0.64, -3.74], [-3.239, 0.008, -1.87], [-3.239, 3.253, -1.87], [0.0, 0.008, -1.87], [0.0, 3.253, -1.87], [-9.716, 0.008, -1.87], [-9.716, 3.253, -1.87], [-6.478, 0.008, -1.87], [-6.478, 3.253, -1.87], [-4.858, 2.62, -0.935], [-4.858, 0.64, -0.935], [-1.619, 2.62, -0.935], [-1.619, 0.64, -0.935], [-11.336, 2.62, -0.935], [-11.336, 0.64, -0.935], [-8.097, 2.62, -0.935], [-8.097, 0.64, -0.935], [-1.619, 0.008, 0.935], [-1.619, 3.253, 0.935], [-11.336, 0.008, 0.935], [-11.336, 3.253, 0.935], [-8.097, 0.008, 0.935], [-8.097, 3.253, 0.935], [-4.858, 0.008, 0.935], [-4.858, 3.253, 0.935], [-3.239, 2.62, 1.87], [-3.239, 0.64, 1.87], [0.0, 2.62, 1.87], [0.0, 0.64, 1.87], [-9.716, 2.62, 1.87], [-9.716, 0.64, 1.87], [-6.478, 2.62, 1.87], [-6.478, 0.64, 1.87], [0.0, 0.008, 3.74], [0.0, 3.253, 3.74], [-9.716, 0.008, 3.74], [-9.716, 3.253, 3.74], [-6.478, 0.008, 3.74], [-6.478, 3.253, 3.74], [-3.239, 0.008, 3.74], [-3.239, 3.253, 3.74], [-1.623, 2.617, 4.677], [-1.618, 0.634, 4.68], [-11.332, 2.617, 4.677], [-11.337, 0.634, 4.68], [-8.097, 2.628, 4.689], [-8.104, 0.654, 4.623], [-4.858, 2.628, 4.689], [-4.85, 0.654, 4.622], [-4.806, 5.206, 6.454], [-8.147, 5.206, 6.454], [-11.339, 5.22, 6.552], [-1.613, 5.22, 6.552], [-11.314, 3.24, 6.549], [-1.637, 3.24, 6.549], [-8.106, 3.235, 6.574], [-4.847, 3.235, 6.574], [-6.477, 0.652, 7.23], [-12.953, 2.611, 7.447], [-3.25, 0.624, 7.457], [-9.703, 0.624, 7.459], [-12.954, 0.632, 7.486], [-6.476, 2.594, 7.527], [-3.23, 2.606, 7.548], [-9.722, 2.606, 7.549], [-6.475, 5.115, 8.969], [-3.396, 5.191, 9.301], [-9.554, 5.191, 9.303], [-12.952, 3.27, 9.29], [-12.952, 5.244, 9.36], [-6.475, 3.2, 9.419], [-3.207, 3.219, 9.435], [-9.743, 3.219, 9.436], [-7.892, 0.627, 10.114], [-5.058, 0.626, 10.112], [-1.72, 0.678, 10.176], [-11.23, 0.678, 10.179], [-1.518, 2.668, 10.407], [-11.432, 2.669, 10.409], [-4.814, 2.573, 10.488], [-8.137, 2.575, 10.49], [-6.481, 5.173, 11.824], [-2.117, 5.076, 12.088], [-10.832, 5.078, 12.091], [-12.952, 3.579, 12.658], [-8.571, 3.752, 12.834], [-4.382, 3.753, 12.833], [-4.305, 1.162, 13.043], [-8.65, 1.164, 13.054], [0.004, 1.041, 13.189], [-6.476, 2.462, 14.051], [-2.164, 2.452, 14.074], [-10.79, 2.458, 14.088], [-12.947, 4.941, 15.436], [-4.327, 5.026, 15.362], [-8.632, 5.019, 15.366], [-2.185, 3.701, 16.503], [-6.479, 3.715, 16.495], [-10.766, 3.699, 16.528], [-2.149, 1.091, 16.53], [-6.484, 1.108, 16.516], [-10.795, 1.089, 16.542], [-12.953, 2.384, 17.648], [-4.322, 2.395, 17.601], [-8.631, 2.392, 17.648], [-2.142, 4.993, 18.945], [-6.496, 4.998, 18.936], [-10.792, 4.988, 18.959], [-4.319, 3.695, 20.031], [-8.631, 3.71, 20.079], [-12.959, 3.708, 20.072], [-4.321, 1.08, 20.01], [-8.676, 1.094, 20.084], [-12.908, 1.091, 20.095], [-2.161, 2.334, 21.159], [-6.475, 2.344, 21.162], [-10.794, 2.437, 21.265]]}}, {"contact_face": "(10-10)", "contact_strains_percent": [6.3, -6.3], "area_angstrom2": 67.7, "formula": "O63Pt23Sn24Zn63", "electron_barrier_eV": 0.09, "hole_barrier_eV": 2.41, "interface_energy_J_per_m2": 1.29, "rough_electron_barriers_at_the_semiconductors_upper_and_lower_faces_from_the_field_in_its_middle_eV": [-0.08, 0.26], "k_mesh": [4, 4, 1], "largest_force_eV_per_angstrom": 0.118, "relaxation_settled": true, "thickest_mixed_layer_angstrom": 0.0, "contact_atoms": 47, "contact_atoms_over_3.6_angstrom_from_the_semiconductors": 30, "structure_from_the_learned_potential": {"lattice_angstrom": [[6.478, 0.0, 0.0], [0.0, 10.451, 0.0], [0.567, -3.281, 36.63]], "species": ["Sn", "Sn", "Sn", "Pt", "Pt", "Pt", "Pt", "Pt", "Sn", "Sn", "Pt", "Sn", "Zn", "Zn", "O", "Zn", "O", "O", "Zn", "O", "O", "O", "Zn", "O", "Zn", "Zn", "O", "Zn", "Zn", "Zn", "O", "O", "Zn", "O", "O", "O", "O", "O", "Zn", "Zn", "Zn", "Zn", "Zn", "O", "Zn", "O", "Zn", "O", "Zn", "O", "Zn", "O", "Zn", "O", "Zn", "O", "Zn", "O", "Zn", "O", "Zn", "O", "Zn", "O", "Zn", "O", "Zn", "O", "Zn", "O", "Zn", "O", "Zn", "O", "Zn", "O", "Zn", "O", "Zn", "O", "Zn", "O", "Zn", "O", "Zn", "O", "Zn", "O", "Zn", "O", "Zn", "O", "Zn", "O", "Zn", "O", "Zn", "O", "Zn", "O", "Zn", "O", "Zn", "O", "Zn", "O", "Zn", "Zn", "Zn", "Zn", "O", "O", "O", "O", "O", "Zn", "O", "Zn", "O", "Zn", "Zn", "O", "Zn", "O", "Zn", "Zn", "O", "O", "O", "Zn", "Zn", "O", "O", "O", "Zn", "O", "Zn", "Zn", "Sn", "Sn", "Sn", "Pt", "Pt", "Pt", "Pt", "Pt", "Sn", "Sn", "Sn", "Sn", "Sn", "Sn", "Pt", "Pt", "Pt", "Pt", "Pt", "Pt", "Sn", "Sn", "Sn", "Sn", "Sn", "Sn", "Pt", "Pt", "Pt", "Pt", "Pt", "Pt", "Sn", "Sn", "Sn"], "cartesian_positions_angstrom": [[4.712, 5.603, -14.035], [2.488, 9.028, -13.978], [0.161, 2.138, -13.788], [2.527, 1.005, -12.76], [4.632, 8.037, -12.804], [0.177, 10.035, -12.766], [0.245, 4.678, -12.669], [2.617, 6.133, -12.611], [2.513, 3.48, -11.972], [0.596, 7.558, -11.893], [4.975, 2.804, -11.483], [4.832, 0.173, -10.751], [1.574, 10.467, -10.466], [4.894, 5.095, -10.381], [1.427, 8.443, -10.127], [1.594, 5.374, -10.08], [4.761, 8.688, -10.078], [1.753, 3.381, -9.996], [-0.003, 2.644, -9.425], [3.222, 0.569, -9.393], [6.448, 0.607, -9.377], [3.339, 5.884, -9.357], [3.162, 7.867, -9.36], [6.373, 5.923, -9.302], [3.484, 2.593, -9.312], [6.26, 7.906, -9.107], [0.007, 3.221, -7.533], [3.238, 10.415, -7.487], [3.265, 5.218, -7.47], [-0.002, 10.48, -7.469], [3.308, 3.232, -7.483], [3.197, 8.441, -7.458], [6.452, 5.197, -7.429], [6.441, 8.508, -7.309], [1.623, 5.828, -6.567], [1.631, 0.641, -6.568], [4.843, 0.623, -6.553], [4.853, 5.856, -6.518], [1.65, 2.62, -6.578], [4.901, 2.594, -6.516], [1.608, 7.817, -6.491], [4.79, 7.837, -6.472], [4.857, 0.014, -4.663], [4.851, 8.488, -4.638], [4.857, 5.224, -4.643], [4.864, 3.247, -4.675], [1.62, 0.017, -4.677], [1.621, 8.484, -4.654], [1.621, 5.222, -4.664], [1.621, 3.241, -4.706], [3.239, 7.846, -3.74], [3.239, 5.866, -3.74], [3.239, 2.62, -3.74], [3.239, 0.64, -3.74], [6.478, 7.846, -3.74], [6.478, 5.866, -3.74], [6.478, 2.62, -3.74], [6.478, 0.64, -3.74], [6.478, 0.008, -1.87], [6.478, 8.479, -1.87], [6.478, 5.233, -1.87], [6.478, 3.253, -1.87], [3.239, 0.008, -1.87], [3.239, 8.479, -1.87], [3.239, 5.233, -1.87], [3.239, 3.253, -1.87], [4.858, 7.846, -0.935], [4.858, 5.866, -0.935], [4.858, 2.62, -0.935], [4.858, 0.64, -0.935], [1.619, 7.846, -0.935], [1.619, 5.866, -0.935], [1.619, 2.62, -0.935], [1.619, 0.64, -0.935], [1.619, 0.008, 0.935], [1.619, 8.479, 0.935], [1.619, 5.233, 0.935], [1.619, 3.253, 0.935], [4.858, 0.008, 0.935], [4.858, 8.479, 0.935], [4.858, 5.233, 0.935], [4.858, 3.253, 0.935], [6.478, 7.846, 1.87], [6.478, 5.866, 1.87], [6.478, 2.62, 1.87], [6.478, 0.64, 1.87], [3.239, 7.846, 1.87], [3.239, 5.866, 1.87], [3.239, 2.62, 1.87], [3.239, 0.64, 1.87], [3.239, 0.008, 3.74], [3.239, 8.479, 3.74], [3.239, 5.233, 3.74], [3.239, 3.253, 3.74], [6.478, 0.008, 3.74], [6.478, 8.479, 3.74], [6.478, 5.233, 3.74], [6.478, 3.253, 3.74], [1.625, 7.851, 4.667], [1.619, 5.871, 4.679], [1.624, 2.616, 4.66], [1.628, 0.632, 4.679], [4.854, 7.826, 4.614], [4.857, 5.851, 4.686], [4.854, 2.627, 4.667], [4.85, 0.649, 4.662], [4.834, 5.18, 6.527], [1.626, 5.215, 6.521], [1.679, 10.437, 6.52], [4.799, 10.48, 6.508], [4.839, 8.497, 6.474], [1.661, 3.239, 6.55], [4.821, 3.209, 6.576], [1.648, 8.444, 6.59], [0.006, 0.66, 7.317], [6.417, 7.77, 7.324], [6.464, 5.812, 7.458], [0.02, 2.636, 7.428], [3.236, 5.847, 7.492], [3.324, 7.828, 7.467], [3.22, 2.577, 7.554], [3.236, 0.59, 7.597], [6.451, 10.381, 9.061], [6.309, 8.424, 9.214], [3.174, 5.158, 9.317], [6.455, 5.203, 9.334], [0.05, 3.234, 9.303], [3.384, 8.468, 9.41], [3.216, 3.158, 9.494], [3.248, 10.463, 9.519], [1.593, 7.95, 9.589], [1.591, 6.049, 10.142], [5.01, 0.56, 10.261], [4.808, 5.687, 10.301], [4.964, 2.521, 10.281], [1.47, 0.561, 10.292], [1.564, 2.671, 10.529], [4.895, 7.74, 10.636], [0.041, 0.305, 11.921], [4.476, 4.482, 12.106], [1.681, 6.999, 12.138], [6.489, 2.851, 12.661], [6.133, 8.4, 12.878], [2.028, 4.614, 13.186], [4.205, 1.391, 13.165], [4.014, 6.799, 13.258], [3.989, 9.43, 14.223], [2.0, 2.099, 14.286], [6.29, 5.723, 14.347], [5.262, 2.256, 15.415], [0.763, 9.088, 15.284], [3.008, 5.677, 15.511], [3.033, 3.06, 16.653], [5.176, 10.04, 16.673], [0.846, 6.601, 16.714], [0.909, 1.243, 16.587], [2.983, 8.382, 16.572], [5.206, 4.8, 16.683], [3.029, 0.47, 17.98], [5.147, 7.498, 17.926], [0.912, 3.969, 17.931], [4.106, 3.929, 19.03], [6.286, 0.48, 19.003], [1.933, 7.494, 19.029], [1.973, 4.794, 20.351], [4.132, 1.304, 20.341], [6.264, 8.359, 20.371], [6.3, 3.056, 20.234], [1.914, 10.09, 20.383], [4.103, 6.569, 20.236], [1.968, 2.208, 21.586], [4.052, 9.097, 21.561], [6.246, 5.686, 21.522]]}, "structure_relaxed_in_r2scan": {"lattice_angstrom": [[6.478, 0.0, 0.0], [0.0, 10.451, 0.0], [0.565, -3.319, 36.653]], "species": ["Sn", "Sn", "Sn", "Pt", "Pt", "Pt", "Pt", "Pt", "Sn", "Sn", "Pt", "Sn", "Zn", "Zn", "O", "Zn", "O", "O", "Zn", "O", "O", "O", "Zn", "O", "Zn", "Zn", "O", "Zn", "Zn", "Zn", "O", "O", "Zn", "O", "O", "O", "O", "O", "Zn", "Zn", "Zn", "Zn", "Zn", "O", "Zn", "O", "Zn", "O", "Zn", "O", "Zn", "O", "Zn", "O", "Zn", "O", "Zn", "O", "Zn", "O", "Zn", "O", "Zn", "O", "Zn", "O", "Zn", "O", "Zn", "O", "Zn", "O", "Zn", "O", "Zn", "O", "Zn", "O", "Zn", "O", "Zn", "O", "Zn", "O", "Zn", "O", "Zn", "O", "Zn", "O", "Zn", "O", "Zn", "O", "Zn", "O", "Zn", "O", "Zn", "O", "Zn", "O", "Zn", "O", "Zn", "O", "Zn", "Zn", "Zn", "Zn", "O", "O", "O", "O", "O", "Zn", "O", "Zn", "O", "Zn", "Zn", "O", "Zn", "O", "Zn", "Zn", "O", "O", "O", "Zn", "Zn", "O", "O", "O", "Zn", "O", "Zn", "Zn", "Sn", "Sn", "Sn", "Pt", "Pt", "Pt", "Pt", "Pt", "Sn", "Sn", "Sn", "Sn", "Sn", "Sn", "Pt", "Pt", "Pt", "Pt", "Pt", "Pt", "Sn", "Sn", "Sn", "Sn", "Sn", "Sn", "Pt", "Pt", "Pt", "Pt", "Pt", "Pt", "Sn", "Sn", "Sn"], "cartesian_positions_angstrom": [[4.722, 5.614, -14.039], [2.538, 9.066, -13.947], [0.149, 2.152, -13.768], [2.611, 0.992, -12.705], [4.676, 8.01, -12.804], [0.169, 10.086, -12.757], [0.23, 4.706, -12.641], [2.641, 6.108, -12.578], [2.49, 3.473, -11.996], [0.662, 7.619, -11.914], [4.957, 2.809, -11.477], [4.814, 0.184, -10.758], [1.574, 10.486, -10.47], [4.881, 5.127, -10.411], [1.429, 8.462, -10.09], [1.575, 5.388, -10.13], [4.751, 8.714, -10.042], [1.764, 3.396, -9.986], [0.004, 2.66, -9.452], [3.206, 0.592, -9.372], [6.444, 0.626, -9.383], [3.325, 5.891, -9.353], [3.161, 7.87, -9.362], [6.365, 5.934, -9.3], [3.473, 2.606, -9.324], [6.256, 7.918, -9.122], [0.007, 3.225, -7.528], [3.234, 10.414, -7.505], [3.262, 5.223, -7.494], [-0.008, 10.482, -7.5], [3.31, 3.24, -7.471], [3.194, 8.443, -7.434], [6.449, 5.202, -7.456], [6.436, 8.51, -7.301], [1.619, 5.829, -6.561], [1.622, 0.643, -6.564], [4.842, 0.625, -6.547], [4.852, 5.856, -6.513], [1.649, 2.622, -6.596], [4.903, 2.596, -6.527], [1.6, 7.816, -6.501], [4.79, 7.836, -6.482], [4.858, 0.011, -4.679], [4.851, 8.487, -4.628], [4.857, 5.222, -4.658], [4.864, 3.246, -4.664], [1.62, 0.016, -4.695], [1.62, 8.484, -4.643], [1.621, 5.22, -4.68], [1.621, 3.239, -4.697], [3.239, 7.846, -3.74], [3.239, 5.866, -3.74], [3.239, 2.62, -3.74], [3.239, 0.64, -3.74], [6.478, 7.846, -3.74], [6.478, 5.866, -3.74], [6.478, 2.62, -3.74], [6.478, 0.64, -3.74], [6.478, 0.008, -1.87], [6.478, 8.479, -1.87], [6.478, 5.233, -1.87], [6.478, 3.253, -1.87], [3.239, 0.008, -1.87], [3.239, 8.479, -1.87], [3.239, 5.233, -1.87], [3.239, 3.253, -1.87], [4.858, 7.846, -0.935], [4.858, 5.866, -0.935], [4.858, 2.62, -0.935], [4.858, 0.64, -0.935], [1.619, 7.846, -0.935], [1.619, 5.866, -0.935], [1.619, 2.62, -0.935], [1.619, 0.64, -0.935], [1.619, 0.008, 0.935], [1.619, 8.479, 0.935], [1.619, 5.233, 0.935], [1.619, 3.253, 0.935], [4.858, 0.008, 0.935], [4.858, 8.479, 0.935], [4.858, 5.233, 0.935], [4.858, 3.253, 0.935], [6.478, 7.846, 1.87], [6.478, 5.866, 1.87], [6.478, 2.62, 1.87], [6.478, 0.64, 1.87], [3.239, 7.846, 1.87], [3.239, 5.866, 1.87], [3.239, 2.62, 1.87], [3.239, 0.64, 1.87], [3.239, 0.008, 3.74], [3.239, 8.479, 3.74], [3.239, 5.233, 3.74], [3.239, 3.253, 3.74], [6.478, 0.008, 3.74], [6.478, 8.479, 3.74], [6.478, 5.233, 3.74], [6.478, 3.253, 3.74], [1.626, 7.85, 4.683], [1.62, 5.872, 4.665], [1.626, 2.614, 4.674], [1.629, 0.631, 4.665], [4.853, 7.824, 4.628], [4.857, 5.85, 4.671], [4.852, 2.625, 4.68], [4.849, 0.649, 4.649], [4.836, 5.183, 6.535], [1.63, 5.224, 6.531], [1.684, 10.439, 6.528], [4.797, 10.483, 6.517], [4.834, 8.502, 6.466], [1.672, 3.247, 6.536], [4.818, 3.213, 6.564], [1.652, 8.451, 6.579], [0.009, 0.669, 7.288], [6.417, 7.782, 7.338], [6.464, 5.826, 7.43], [0.026, 2.643, 7.432], [3.242, 5.86, 7.473], [3.325, 7.842, 7.498], [3.221, 2.586, 7.58], [3.236, 0.601, 7.585], [6.456, 10.414, 9.054], [6.305, 8.46, 9.188], [3.178, 5.179, 9.325], [6.458, 5.22, 9.337], [0.065, 3.26, 9.269], [3.37, 8.498, 9.399], [3.226, 3.172, 9.491], [3.25, 10.492, 9.554], [1.574, 7.996, 9.669], [1.597, 6.069, 10.098], [5.018, 0.613, 10.229], [4.81, 5.73, 10.268], [4.993, 2.57, 10.306], [1.463, 0.594, 10.277], [1.56, 2.722, 10.544], [4.899, 7.758, 10.631], [0.017, 0.325, 11.912], [4.507, 4.517, 12.106], [1.646, 6.935, 12.153], [6.491, 2.846, 12.647], [6.124, 8.422, 12.848], [2.057, 4.572, 13.162], [4.256, 1.294, 13.288], [3.999, 6.815, 13.259], [3.967, 9.347, 14.258], [2.009, 2.088, 14.284], [6.282, 5.692, 14.35], [5.307, 2.326, 15.438], [0.749, 9.085, 15.271], [2.989, 5.66, 15.492], [3.025, 3.052, 16.68], [5.177, 10.015, 16.721], [0.836, 6.585, 16.73], [0.913, 1.22, 16.588], [2.967, 8.374, 16.598], [5.194, 4.822, 16.72], [3.03, 0.473, 18.008], [5.148, 7.507, 17.962], [0.925, 4.005, 17.971], [4.104, 3.919, 19.044], [6.295, 0.497, 19.005], [1.941, 7.515, 19.028], [1.995, 4.745, 20.451], [4.132, 1.303, 20.366], [6.282, 8.377, 20.39], [6.311, 3.033, 20.231], [1.903, 10.108, 20.428], [4.092, 6.559, 20.251], [1.972, 2.194, 21.642], [4.041, 9.062, 21.581], [6.257, 5.71, 21.548]]}}], "notes_on_the_results": {"notes": ["at electron barriers under 0.37 eV the Fermi level is inside r²SCAN's own conduction band, whose electrons may hold the barrier up", "the search could add or remove atoms at the chemical potentials given, as if from a reservoir, and the interface energy includes what that gained; had the two crystals been their only source, with pure elements left over, the same cells would give 1.22 J/m², or less if those elements reacted in turn"]}, "run_times": ["structure search with the learned potential PET-MAD, 2 runs (173 to 176 atoms): 795 to 953 s each on 16 vCPUs (AMD EPYC).", "r²SCAN relaxation in our DFT code, 2 runs (173 to 176 atoms): 277 to 315 s each on 16 vCPUs (Intel Xeon).", "r²SCAN single point in our DFT code (176 atoms): 1,432 s on 16 vCPUs (Intel Xeon).", "r²SCAN single point in our DFT code (173 atoms): 227 s on 16 vCPUs (Intel Xeon)."]}